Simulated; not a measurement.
{"formula": "Ba5Nb4O15", "space_group": "P-3m1", "property": "the electronic and static permittivities, Born charges and optical vibrations at Γ", "method": {"name": "the dielectric response, starting from the crystal as relaxed in B3LYP", "program": "our DFT code", "run_in": "B3LYP", "as_run": ["Our DFT code calculated the response to a field and the vibrations at Γ by perturbation theory in B3LYP, for the relaxed crystal. The force constants come from a coarser k-mesh than usual, and are corrected by the change that r²SCAN shows between the two."], "by_quantity": ["birefringence: B3LYP, of the electrons alone, at long wavelengths; in size", "refractive index: B3LYP, of the electrons alone, at long wavelengths"], "in_general": "Perturbation theory gives the electronic permittivity and, except in most magnets, the Born charges. Where it can't take the ground state's functional, another stands in. Harmonic vibrations give the ions' part. Against measurements, r²SCAN's electronic permittivity was typically 5% off (HSE06's 2%), at worst 31% high or 66% low, and the top frequency 3%. Across 120 crystals, r²SCAN's static permittivity was typically 4% off below 20, and 21% above. Our DFT code gives the electrons' response and force constants. A repeat uses VASP. Our own scripts take slopes where runs give only forces or Berry phases, impose symmetry and sum rules, find the modes, and apply Gonze and Lee's formulas."}, "notes": ["Our DFT code calculated the response to a field and the vibrations at Γ by perturbation theory in B3LYP, for the relaxed crystal. The force constants come from a coarser k-mesh than usual, and are corrected by the change that r²SCAN shows between the two."], "caution": "Some of these results are doubtful; see the notes after them.", "structure": {"cell": {"a": 5.858, "c": 11.964}, "sites": [["Ba", "1a", 0, 0, 0], ["Ba", "2d", "1/3", "2/3", 0.2077], ["Ba", "2d", "1/3", "2/3", 0.5687], ["Nb", "2c", 0, 0, 0.3149], ["Nb", "2d", "1/3", "2/3", 0.8955], ["O", "3e", 0.5, 0, 0], ["O", "6i", 0.1618, 0.8382, 0.3848], ["O", "6i", 0.1707, 0.8293, 0.8098]], "relaxed_in": "B3LYP", "starting_structure": "a measured one from the Crystallography Open Database"}, "values": {"electronic_permittivity": 4.31, "static_permittivity": null, "refractive_index": 2.075, "birefringence": 0.124, "lowest_optical_vibration_at_Γ_in_cm⁻¹": 15, "highest_vibration_at_Γ_without_the_longitudinal_shift_in_cm⁻¹": 851, "highest_vibration_at_Γ_with_the_longitudinal_shift_in_cm⁻¹": 857}, "notes_on_the_results": {"notes": ["Electronic permittivity ε∞, with the ions held: 4.48 in the plane of a and b and 3.97 along c, with a mean of 4.31. Well below the gap and above the vibrations, the mean gives a refractive index of 2.075, and the birefringence is 0.124, with the lower index for a field along c.", "Born charges in e, as means over directions, with their range over an element's sites: Ba +2.60 to +3.08, Nb +5.77 to +7.14, O −2.96 to −2.40.", "The static permittivity is too unsure to count as a result. A polar vibration, at 15 cm⁻¹, is too near zero to tell whether the crystal would distort, since for such a vibration a real frequency under 41 cm⁻¹ can't be told from an imaginary one. As calculated, the static permittivity would be 3184 in the plane of a and b and 25.9 along c, with a mean of 2131. The polar vibrations' mean frequency, weighted by what each adds and taken over inverse squares, is only roughly 15 cm⁻¹.", "Optical vibrations at Γ, without the longitudinal shift, run from 15 to 851 cm⁻¹, and number 69. The lowest one's kinetic energy is 82% O and 14% Ba, and the highest one's 94% O. With the field that a long polar wave brings, the highest frequency in any direction is 857 cm⁻¹."], "on_the_method": {"caveats": ["The static permittivity is too unsure to count as a result. A polar vibration, at 15 cm⁻¹, is too near zero to tell whether the crystal would distort, since for such a vibration a real frequency under 41 cm⁻¹ can't be told from an imaginary one."]}}, "run_times": {"this_calculation": ["Our DFT code, B3LYP DFPT Γ-point phonons with their ground state (24 atoms, 18 k-points): 13 min on 32 vCPUs (AMD EPYC).", "Our DFT code, r²SCAN DFPT Γ-point phonons with their ground state, 2 runs (24 atoms): 5.5 min (18 k-points) and 7.4 min (36 k-points) on 16 vCPUs (Intel Xeon).", "Our DFT code, B3LYP single point (24 atoms, 9 k-points): 20 s on 16 vCPUs (AMD EPYC).", "Our DFT code, B3LYP DFPT permittivity and Born charges with their ground state (24 atoms, 9 k-points): 2.0 min on 16 vCPUs (AMD EPYC).", "Our DFT code, B3LYP DFPT permittivity and Born charges with their ground state (24 atoms, 36 k-points): 4.7 min on 32 vCPUs (AMD EPYC).", "Our DFT code, r²SCAN DFPT permittivity and Born charges with their ground state (24 atoms, 9 k-points): 69 s on 4 vCPUs (AMD EPYC).", "Our DFT code, r²SCAN DFPT permittivity and Born charges with their ground state (24 atoms, 36 k-points, 48-point k-mesh for the field's response in a reduced basis): 3.2 min on 16 vCPUs (Intel Xeon).", "Together these used 14 vCPU-hours."]}}